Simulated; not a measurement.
{"formula": "K2MgNp3O12", "space_group": "P-1", "property": "Mössbauer parameters", "of": {"nucleus": "237Np"}, "method": {"name": "r²SCAN", "program": "dft", "known_error": "In our tests its isomer shifts missed 6 measured ones by 6 mm/s on average, of a range of 92."}, "notes": ["The parameters are for atoms at rest. They are calculated with harder PAW data than usual. Velocities are for the γ ray of 59.54 keV. They are calculated without the U, on the structure and in the magnetic order that r²SCAN+U gave. The coupling is eQVzz, for the ground level's tabulated quadrupole moment Q of +3886 mb (Stone, IAEA, INDC(NDS)-0833, 2021). A site's number counts its element's sites in the structure's order.", "The isomer shift is against NpAl₂, from the density at the nucleus by a straight line that is fitted to the measured shifts of 6 sites. So few sites, of which only one is in a metal, make the known error itself unsure. The one of Np(VI) was missed by 16 mm/s when it was left out of the fit. We haven't compared this nucleus's calculated couplings with measured ones.", "Spin–orbit coupling is left out, which can move the gradients at and beside Np. In our tests it moved some heavy elements' by next to nothing, and Bi's in Bi₂Se₃ by over half.", "The gradients are those of the magnetic state, whose order, uneven filling of the orbitals or slight distortion can give a site a gradient or an asymmetry that the structure's symmetry forbids.", "The remaining notes are on the crystal's structure and ground state.", "The ground state's moments on neptunium are the spins alone, without the orbital moments that spin–orbit coupling brings. The real moments on neptunium, and their order, may be quite different, or they may vanish.", "With spin–orbit coupling a gap in r²SCAN+U is usually too narrow, so it needn't be nearer the real one than the gap without.", "r²SCAN+U can choose the wrong magnetic order, or give one to a crystal that really has none.", "With a U, an order of the f orbitals can distort a crystal far more than it really does."], "caution": "The crystal's structure or ground state is in some doubt; see the notes after the results.", "values": {"sites": {"Np1": {"isomer_shift_mm_per_s": -80, "quadrupole_coupling_mm_per_s": null}, "Np2": {"isomer_shift_mm_per_s": -81, "quadrupole_coupling_mm_per_s": null}, "Np3": {"isomer_shift_mm_per_s": -57, "quadrupole_coupling_mm_per_s": null}}, "mean_isomer_shift_mm_per_s": -73}, "structure": {"cell": {"a": 7.348, "b": 7.424, "c": 7.471, "alpha": 64.45, "beta": 64.71, "gamma": 64.73}, "sites": [["K", "2i", 0.4883, 0.6722, 0.698], ["Mg", "1a", 0, 0, 0], ["Np", "1b", 0, 0, 0.5], ["Np", "1c", 0, 0.5, 0], ["Np", "1d", 0.5, 0, 0], ["O", "2i", 0.0556, 0.0583, 0.6852], ["O", "2i", 0.0705, 0.6832, 0.0499], ["O", "2i", 0.0719, 0.6639, 0.7005], ["O", "2i", 0.3019, 0.9357, 0.3467], ["O", "2i", 0.3137, 0.9486, 0.9308], ["O", "2i", 0.3345, 0.3135, 0.9439]], "relaxed_in": "r²SCAN+U (U = 1 eV on Np)", "starting_structure": "a calculated one from the Alexandria database"}, "ground_state": {"method": "r²SCAN+U", "program": "dft", "energy_above_hull_meV_per_atom": 89, "magnetic_order": "ferromagnetic", "kind_of_order_is_decided_in_this_method": false}, "notes_on_the_results": {"notes": ["At Np1 the calculation gives a quadrupole coupling eQVzz of +137.95 mm/s, from Vzz = +70.5 towards a neighbouring O and η = 0.71, with Vzz in 10²¹ V/m².", "At Np2 the calculation gives a quadrupole coupling eQVzz of +143.50 mm/s, from Vzz = +73.3 towards a neighbouring O and η = 0.57, with Vzz in 10²¹ V/m².", "At Np3 the calculation gives a quadrupole coupling eQVzz of +99.37 mm/s, from Vzz = +50.8 towards a neighbouring O and η = 0.53, with Vzz in 10²¹ V/m².", "No quadrupole coupling is given as a value, since the f shell may be partly filled, and this calculation can't be relied on for which of its orbitals are filled.", "No hyperfine field is given, since at Np it usually comes mostly from the 5f electrons' orbital moment, which needs spin–orbit coupling.", "The remaining notes are on the crystal's structure and ground state.", "The crystal's relaxation moved far from the starting structure.", "The crystal's relaxation began in space group R-3m with 18 atoms in the primitive cell, and didn't keep that symmetry.", "The magnetic order is undecided, since the lowest states are too close to rank with confidence. The spins lie 7.3 Å or more apart and hardly couple, so they would be paramagnetic at all but the lowest temperatures.", "The electrons with a U may settle in several states, and this is the lowest that a search found in this cell."]}, "run_times": {"this_property": ["r²SCAN single point, 2 runs (18 atoms, spin-polarised): 23 s (3×3×3 k-mesh) and 87 s (5×5×5 k-mesh) on 16 vCPUs (Intel Xeon).", "r²SCAN single point with electric field gradients (18 atoms, 5×5×5 k-mesh, spin-polarised, 800 eV cutoff): 4.1 min on 16 vCPUs (Intel Xeon).", "Together these used 95 vCPU-minutes."]}}